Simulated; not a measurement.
{"formula": "K3Nb3Si2O13", "space_group": "P-62c", "property": "infrared spectrum", "method": {"name": "r²SCAN, from the harmonic vibrations at Γ and the Born charges", "program": "dft", "known_error": "In our tests of r²SCAN on 200 measured infrared and Raman lines of 41 crystals, half of the frequencies were within 1.6% and nine in ten within 7%, soft ones worst, but no intensity was compared with a measurement."}, "notes": ["By symmetry, the optical modes are 10A1′ + 18E″, seen in Raman spectra alone; 10A2″, seen in infrared spectra alone; 23E′, seen in both Raman and infrared spectra; and 9A1″ + 12A2′, seen in neither.", "Only a few kinds of bond are examined in naming a mode's motion, so it may also stretch others.", "The lines are at their harmonic, transverse frequencies, and a negative one is imaginary. Stability away from Γ wasn't calculated. Intensities are areas, averaged over directions and for a mole of the formula as it's written. A relative one has the largest as 100, and is null where symmetry forbids the line. Brackets give the direction of the field that is absorbed. Only the main shares of the kinetic energy are given.", "The remaining notes are on the crystal's structure and ground state.", "A real form can lie above another if it is made at high pressure or temperature. DFT can also misrank two forms, as r²SCAN puts rutile above anatase, and hcp Co above bcc.", "The gap in r²SCAN is typically 20 to 30% too narrow, by our tests."], "caution": "Some of these results are doubtful; see the notes after them.", "values": {"infrared_active_lines": 33, "strongest_line_cm-1": null, "as_calculated_for_the_unstable_structure": {"strongest_line_cm-1": null, "its_intensity_km_per_mol": null, "total_intensity_km_per_mol": 37697, "highest_polar_longitudinal_frequency_cm-1": 1151, "lines": [{"frequency_cm-1": -207, "symmetry": "A2″ (∥ c)", "relative_intensity": 100, "raman_active": false, "kinetic_energy": "Nb 48%, O 47%", "motion": "stretches Nb–O"}, {"frequency_cm-1": -166, "symmetry": "E″", "relative_intensity": null, "raman_active": true, "kinetic_energy": "Nb 86%", "motion": "stretches Nb–O"}, {"frequency_cm-1": 58, "symmetry": "E′ (⊥ c)", "relative_intensity": 1, "raman_active": true, "kinetic_energy": "O 76%, K 18%"}, {"frequency_cm-1": 84, "symmetry": "A2′", "relative_intensity": null, "raman_active": false, "kinetic_energy": "K 64%, O 35%"}, {"frequency_cm-1": 95, "symmetry": "E″", "relative_intensity": null, "raman_active": true, "kinetic_energy": "Nb 60%, O 26%"}, {"frequency_cm-1": 96, "symmetry": "E′ (⊥ c)", "relative_intensity": 4, "raman_active": true, "kinetic_energy": "K 82%"}, {"frequency_cm-1": 107, "symmetry": "A2′", "relative_intensity": null, "raman_active": false, "kinetic_energy": "K 60%, Nb 29%"}, {"frequency_cm-1": 108, "symmetry": "E′ (⊥ c)", "relative_intensity": 0, "raman_active": true, "kinetic_energy": "O 63%, K 30%"}, {"frequency_cm-1": 110, "symmetry": "A1′", "relative_intensity": null, "raman_active": true, "kinetic_energy": "K 99%"}, {"frequency_cm-1": 112, "symmetry": "A2″ (∥ c)", "relative_intensity": 0, "raman_active": false, "kinetic_energy": "O 84%", "motion": "bends Si₂O₇ groups"}, {"frequency_cm-1": 118, "symmetry": "E′ (⊥ c)", "relative_intensity": 2, "raman_active": true, "kinetic_energy": "K 84%"}, {"frequency_cm-1": 121, "symmetry": "A2′", "relative_intensity": null, "raman_active": false, "kinetic_energy": "O 78%, K 19%"}, {"frequency_cm-1": 121, "symmetry": "E″", "relative_intensity": null, "raman_active": true, "kinetic_energy": "K 92%"}, {"frequency_cm-1": 125, "symmetry": "A1′", "relative_intensity": null, "raman_active": true, "kinetic_energy": "K 99%"}, {"frequency_cm-1": 126, "symmetry": "E′ (⊥ c)", "relative_intensity": 3, "raman_active": true, "kinetic_energy": "K 63%, O 32%"}, {"frequency_cm-1": 131, "symmetry": "E′ (⊥ c)", "relative_intensity": 0, "raman_active": true, "kinetic_energy": "K 81%"}, {"frequency_cm-1": 136, "symmetry": "E″", "relative_intensity": null, "raman_active": true, "kinetic_energy": "K 86%"}, {"frequency_cm-1": 137, "symmetry": "A2″ (∥ c)", "relative_intensity": 3, "raman_active": false, "kinetic_energy": "K 63%, O 22%"}, {"frequency_cm-1": 138, "symmetry": "A1″", "relative_intensity": null, "raman_active": false, "kinetic_energy": "K 62%, O 23%, Si 15%"}, {"frequency_cm-1": 144, "symmetry": "A2′", "relative_intensity": null, "raman_active": false, "kinetic_energy": "O 59%, K 35%"}, {"frequency_cm-1": 148, "symmetry": "E′ (⊥ c)", "relative_intensity": 3, "raman_active": true, "kinetic_energy": "O 59%, Nb 29%"}, {"frequency_cm-1": 166, "symmetry": "A2″ (∥ c)", "relative_intensity": 0, "raman_active": false, "kinetic_energy": "Nb 86%"}, {"frequency_cm-1": 175, "symmetry": "A2′", "relative_intensity": null, "raman_active": false, "kinetic_energy": "O 51%, Nb 36%"}, {"frequency_cm-1": 178, "symmetry": "E″", "relative_intensity": null, "raman_active": true, "kinetic_energy": "O 56%, Nb 31%"}, {"frequency_cm-1": 180, "symmetry": "A1″", "relative_intensity": null, "raman_active": false, "kinetic_energy": "O 40%, K 37%, Si 22%", "motion": "shifts Si₂O₇ groups"}, {"frequency_cm-1": 192, "symmetry": "E′ (⊥ c)", "relative_intensity": 2, "raman_active": true, "kinetic_energy": "O 85%"}, {"frequency_cm-1": 194, "symmetry": "A1′", "relative_intensity": null, "raman_active": true, "kinetic_energy": "O 96%"}, {"frequency_cm-1": 195, "symmetry": "E″", "relative_intensity": null, "raman_active": true, "kinetic_energy": "O 71%, Nb 21%"}, {"frequency_cm-1": 207, "symmetry": "A1″", "relative_intensity": null, "raman_active": false, "kinetic_energy": "O 93%", "motion": "bends Si₂O₇ groups"}, {"frequency_cm-1": 219, "symmetry": "A1′", "relative_intensity": null, "raman_active": true, "kinetic_energy": "O 74%, Nb 26%"}, {"frequency_cm-1": 222, "symmetry": "E″", "relative_intensity": null, "raman_active": true, "kinetic_energy": "O 80%", "motion": "turns Si₂O₇ groups"}, {"frequency_cm-1": 227, "symmetry": "E′ (⊥ c)", "relative_intensity": 39, "raman_active": true, "kinetic_energy": "O 65%, Nb 30%"}, {"frequency_cm-1": 237, "symmetry": "A2″ (∥ c)", "relative_intensity": 8, "raman_active": false, "kinetic_energy": "O 77%, Si 19%"}, {"frequency_cm-1": 249, "symmetry": "E′ (⊥ c)", "relative_intensity": 5, "raman_active": true, "kinetic_energy": "O 91%"}, {"frequency_cm-1": 263, "symmetry": "A1′", "relative_intensity": null, "raman_active": true, "kinetic_energy": "O 89%"}, {"frequency_cm-1": 268, "symmetry": "E′ (⊥ c)", "relative_intensity": 5, "raman_active": true, "kinetic_energy": "O 92%"}, {"frequency_cm-1": 273, "symmetry": "A2′", "relative_intensity": null, "raman_active": false, "kinetic_energy": "O 61%, Nb 30%"}, {"frequency_cm-1": 278, "symmetry": "E″", "relative_intensity": null, "raman_active": true, "kinetic_energy": "O 93%"}, {"frequency_cm-1": 294, "symmetry": "E″", "relative_intensity": null, "raman_active": true, "kinetic_energy": "O 70%, Nb 24%"}, {"frequency_cm-1": 298, "symmetry": "E′ (⊥ c)", "relative_intensity": 11, "raman_active": true, "kinetic_energy": "O 67%, Nb 27%"}, {"frequency_cm-1": 303, "symmetry": "A2′", "relative_intensity": null, "raman_active": false, "kinetic_energy": "O 61%, Nb 33%"}, {"frequency_cm-1": 309, "symmetry": "E″", "relative_intensity": null, "raman_active": true, "kinetic_energy": "O 95%", "motion": "bends Si₂O₇ groups"}, {"frequency_cm-1": 310, "symmetry": "A1″", "relative_intensity": null, "raman_active": false, "kinetic_energy": "Nb 73%, O 25%"}, {"frequency_cm-1": 313, "symmetry": "E′ (⊥ c)", "relative_intensity": 0, "raman_active": true, "kinetic_energy": "O 98%"}, {"frequency_cm-1": 342, "symmetry": "E′ (⊥ c)", "relative_intensity": 2, "raman_active": true, "kinetic_energy": "O 64%, Nb 35%"}, {"frequency_cm-1": 361, "symmetry": "E′ (⊥ c)", "relative_intensity": 2, "raman_active": true, "kinetic_energy": "O 83%"}, {"frequency_cm-1": 373, "symmetry": "E″", "relative_intensity": null, "raman_active": true, "kinetic_energy": "O 63%, Nb 23%"}, {"frequency_cm-1": 374, "symmetry": "A1′", "relative_intensity": null, "raman_active": true, "kinetic_energy": "O 82%"}, {"frequency_cm-1": 396, "symmetry": "E′ (⊥ c)", "relative_intensity": 10, "raman_active": true, "kinetic_energy": "O 73%, Nb 18%"}, {"frequency_cm-1": 399, "symmetry": "A1′", "relative_intensity": null, "raman_active": true, "kinetic_energy": "O 87%"}, {"frequency_cm-1": 405, "symmetry": "A2′", "relative_intensity": null, "raman_active": false, "kinetic_energy": "O 96%"}, {"frequency_cm-1": 406, "symmetry": "A1″", "relative_intensity": null, "raman_active": false, "kinetic_energy": "O 86%"}, {"frequency_cm-1": 418, "symmetry": "E′ (⊥ c)", "relative_intensity": 0, "raman_active": true, "kinetic_energy": "O 83%"}, {"frequency_cm-1": 418, "symmetry": "A1′", "relative_intensity": null, "raman_active": true, "kinetic_energy": "O 62%, Nb 37%"}, {"frequency_cm-1": 427, "symmetry": "A2″ (∥ c)", "relative_intensity": 36, "raman_active": false, "kinetic_energy": "O 81%, Si 17%", "motion": "stretches Nb–O"}, {"frequency_cm-1": 429, "symmetry": "E″", "relative_intensity": null, "raman_active": true, "kinetic_energy": "O 99%", "motion": "stretches Nb–O"}, {"frequency_cm-1": 432, "symmetry": "E′ (⊥ c)", "relative_intensity": 0, "raman_active": true, "kinetic_energy": "O 63%, Nb 36%"}, {"frequency_cm-1": 440, "symmetry": "A2′", "relative_intensity": null, "raman_active": false, "kinetic_energy": "Nb 59%, O 35%"}, {"frequency_cm-1": 486, "symmetry": "A1″", "relative_intensity": null, "raman_active": false, "kinetic_energy": "O 57%, Si 36%", "motion": "bends Si₂O₇ groups"}, {"frequency_cm-1": 500, "symmetry": "A2″ (∥ c)", "relative_intensity": 1, "raman_active": false, "kinetic_energy": "O 75%, Si 23%", "motion": "bends Si₂O₇ groups"}, {"frequency_cm-1": 503, "symmetry": "E″", "relative_intensity": null, "raman_active": true, "kinetic_energy": "O 55%, Si 42%", "motion": "bends Si₂O₇ groups"}, {"frequency_cm-1": 517, "symmetry": "E″", "relative_intensity": null, "raman_active": true, "kinetic_energy": "O 97%", "motion": "stretches Nb–O"}, {"frequency_cm-1": 523, "symmetry": "E′ (⊥ c)", "relative_intensity": 0, "raman_active": true, "kinetic_energy": "O 56%, Si 40%", "motion": "bends Si₂O₇ groups"}, {"frequency_cm-1": 524, "symmetry": "E″", "relative_intensity": null, "raman_active": true, "kinetic_energy": "O 55%, Si 32%", "motion": "bends Si₂O₇ groups"}, {"frequency_cm-1": 529, "symmetry": "A2″ (∥ c)", "relative_intensity": 2, "raman_active": false, "kinetic_energy": "O 100%", "motion": "stretches Nb–O"}, {"frequency_cm-1": 557, "symmetry": "A2′", "relative_intensity": null, "raman_active": false, "kinetic_energy": "O 100%", "motion": "stretches Nb–O"}, {"frequency_cm-1": 560, "symmetry": "E′ (⊥ c)", "relative_intensity": 0, "raman_active": true, "kinetic_energy": "O 61%, Si 25%", "motion": "bends Si₂O₇ groups"}, {"frequency_cm-1": 692, "symmetry": "A1′", "relative_intensity": null, "raman_active": true, "kinetic_energy": "Si 74%, O 24%", "motion": "stretches Si–O symmetrically"}, {"frequency_cm-1": 698, "symmetry": "A2′", "relative_intensity": null, "raman_active": false, "kinetic_energy": "Si 70%, O 28%", "motion": "stretches Si–O symmetrically"}, {"frequency_cm-1": 718, "symmetry": "E′ (⊥ c)", "relative_intensity": 71, "raman_active": true, "kinetic_energy": "O 88%", "motion": "stretches Nb–O"}, {"frequency_cm-1": 799, "symmetry": "A1″", "relative_intensity": null, "raman_active": false, "kinetic_energy": "O 97%", "motion": "stretches Nb–O"}, {"frequency_cm-1": 799, "symmetry": "E″", "relative_intensity": null, "raman_active": true, "kinetic_energy": "O 85%, Si 15%", "motion": "stretches Nb–O"}, {"frequency_cm-1": 927, "symmetry": "A2″ (∥ c)", "relative_intensity": 3, "raman_active": false, "kinetic_energy": "O 90%", "motion": "stretches Si–O"}, {"frequency_cm-1": 938, "symmetry": "E″", "relative_intensity": null, "raman_active": true, "kinetic_energy": "O 61%, Si 38%", "motion": "stretches Si–O antisymmetrically"}, {"frequency_cm-1": 945, "symmetry": "E′ (⊥ c)", "relative_intensity": 36, "raman_active": true, "kinetic_energy": "O 61%, Si 38%", "motion": "stretches Si–O antisymmetrically"}, {"frequency_cm-1": 981, "symmetry": "A1″", "relative_intensity": null, "raman_active": false, "kinetic_energy": "O 94%", "motion": "stretches Si–O symmetrically"}, {"frequency_cm-1": 1002, "symmetry": "A2′", "relative_intensity": null, "raman_active": false, "kinetic_energy": "O 85%", "motion": "stretches Si–O symmetrically"}, {"frequency_cm-1": 1021, "symmetry": "A1′", "relative_intensity": null, "raman_active": true, "kinetic_energy": "O 86%", "motion": "stretches Si–O symmetrically"}, {"frequency_cm-1": 1031, "symmetry": "E″", "relative_intensity": null, "raman_active": true, "kinetic_energy": "O 75%, Si 24%", "motion": "stretches Si–O antisymmetrically"}, {"frequency_cm-1": 1051, "symmetry": "E′ (⊥ c)", "relative_intensity": 13, "raman_active": true, "kinetic_energy": "O 70%, Si 29%", "motion": "stretches Si–O antisymmetrically"}, {"frequency_cm-1": 1125, "symmetry": "A2″ (∥ c)", "relative_intensity": 8, "raman_active": false, "kinetic_energy": "O 87%", "motion": "stretches Si–O antisymmetrically"}, {"frequency_cm-1": 1131, "symmetry": "A1″", "relative_intensity": null, "raman_active": false, "kinetic_energy": "O 86%", "motion": "stretches Si–O antisymmetrically"}]}}, "structure": {"cell": {"a": 9.117, "c": 7.828}, "sites": [["K", "6h", 0.4143, 0.0284, 0.25], ["Nb", "6g", 0.7622, 0, 0], ["Si", "4f", "1/3", "2/3", 0.0427], ["O", "2c", "1/3", "2/3", 0.25], ["O", "6g", 0.1758, 0, 0], ["O", "6h", 0.0148, 0.7544, 0.25], ["O", "12i", 0.1809, 0.6937, 0.5221]], "relaxed_in": "r²SCAN", "starting_structure": "a measured one from the Crystallography Open Database"}, "ground_state": {"method": "r²SCAN", "program": "dft", "energy_above_hull_meV_per_atom": 7, "magnetic_order": "none"}, "notes_on_the_results": {"notes": ["The mode at 207i cm⁻¹ would give the strongest line if its frequency were real. No line or strength counts as a value, since the structure is unstable.", "The Born charges, as means over directions and each element's atoms, are 1.23 for K, 7.91 for Nb, 4.10 for Si and −2.74 for O. A line's dipole needn't follow from the mean Born charges, since their principal values run from 1.00 to 1.54 for K, from 6.21 to 9.94 for Nb, from 3.16 to 4.56 for Si and from −7.66 to −1.13 for O.", "An imaginary frequency means that in r²SCAN the crystal would distort along that vibration. Moving the atoms along the vibration at 207i cm⁻¹ would lower the space group to P31c.", "The remaining notes are on the crystal's structure and ground state.", "The crystal lies 7 meV per atom above another structure of this formula, one built by analogy with a form of K₃U₃Si₂O₁₃, in space group P31c."]}, "run_times": {"this_property": ["r²SCAN DFPT Γ-point phonons, permittivity and Born charges with their ground state (42 atoms, 36 k-points, further k-points of its own for the field's response): 6.0 min on 16 vCPUs (Intel Xeon)."]}}